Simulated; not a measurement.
{"material": "Pm-3n V₃Si(100) on Fm-3m Pb(100)", "family": "joints between two conductors", "design": {"substrate": "Pb", "film": "V3Si", "fit": 1}, "method": "One abrupt interface between two stoichiometric slabs in vacuum, at 0 K, with the film strained to the substrate. Indices are on the axes of each space group's standard setting. Each crystal was relaxed beforehand in r²SCAN+rVV10 in VASP. The learned potential PET-MAD ranked its faces and endings, and with D3 chose the arrangement, and but for magnetic metals and some other magnets set the film's thinning and inner displacements and each slab's far face, which DFT holds as they are. r²SCAN+rVV10 in our DFT code (PAW, 480 eV, dipole correction) relaxed up to 6 Å on each side of the interface, and the same atoms of each slab alone, for up to three pairs of endings. The values are those of the pair with the highest work of separation less the cost of its two cuts, which is the potential's less what the bare slabs gain in DFT.", "check_against_measurements": {"summary": "The works were compared with published values for 30 pairs. The 6 pairs of solid elements, whose values rest on estimated surface energies, were 0.27 J/m² off (root mean square), but the 24 of a metal on a carbide, nitride or boride, mostly measured as liquid drops and then raised by 28% (the median by which the solid metals' calculated surface energies exceed their liquids' measured surface tensions), were 1.3 J/m² too high on average, and their differences hardly beat predicting none (1.15 against 1.26 J/m²). The work functions of 41 faces, nearly all of elements, were 0.31 eV off, and 0.11 eV too low on average. Works between other compounds, and the distance, are unchecked. About a fifth of the library was added after this comparison: most of its magnets, ordered alloys and semimetals, every crystal of over 24 atoms, and those with Pr, Nd or a noble gas.", "properties": {"work of separation": {"bar": "missed, with an error in a change of 1.18 J/m², against a bar of 0.45 and 1.44 for predicting no change", "least_change_taken_as_resolved": "1.45 J/m²"}, "contact potential": {"bar": "missed, with an error in a change of 0.41 eV, against a bar of 0.30 and 0.82 for predicting no change", "least_change_taken_as_resolved": "0.45 eV"}}}, "warnings": ["V₃Si is taken to have no magnetic order, and so has no spin here, whether or not r²SCAN would give it a moment.", "Nothing tests how far the two crystals would react in time, or whether this interface could be grown. Other faces, endings or oxygen contents can give very different values."], "caution": "Some of these results are doubtful; see the notes after them.", "substrate": {"formula": "Pb", "space_group": "Fm-3m", "lattice_lengths_A": [4.963, 4.963, 4.963], "face": "(100)", "cells_in_the_ending": 1, "outer_planes_before_relaxing": "Pb, Pb at 2.5 Å", "bare_work_function_eV": 3.87}, "film": {"formula": "V3Si", "space_group": "Pm-3n", "lattice_lengths_A": [4.673, 4.673, 4.673], "face": "(100)", "cells_in_the_ending": 1, "outer_planes_before_relaxing": "V₂Si, V at 1.2 Å, V₂Si at 2.3 Å", "on_the_relaxed_bare_face": "each element's outermost atom lies at a depth of 0.0 Å for Si and 0.1 Å for V", "note": "The lattice lengths are the unstrained crystal's, and the bare levels the strained film's.", "bare_work_function_eV": 4.27}, "fit": "5 cells of V₃Si(100) on 9 of Pb(100), with [02-1] along [011], in 110.8 Å² and 145 atoms; the film is strained by +0.7% and +0.7% in the plane and −0.6% along its normal", "values": {"work_of_separation_J_per_m2": 2.16, "shortest_distance_across_A": 2.83, "contact_potential_eV": 0.41}, "standard_errors": {"work_of_separation_J_per_m2": 0.01, "contact_potential_eV": 0.25, "shortest_distance_across_A": 0.02}, "definitions": {"work_of_separation_J_per_m2": "The energy to part the interface into two relaxed slabs, with the film still strained.", "shortest_distance_across_A": "The shortest distance between an atom of the substrate and one of the film.", "contact_potential_eV": "The film's work function less the substrate's, on the bare faces that join.", "standard_errors": "Rough allowances for tied endings, a field in a slab, charge in r²SCAN's bands or a semimetal's gap on the k-mesh. They aren't statistical, and leave out the method's own error."}, "search": ["the learned potential PET-MAD, with D3's dispersion, relaxed 32 placings of 2 pairs of endings, and has a work of separation of 2.28 J/m² for this one", "V₃Si ends, before relaxing and in one cell of its face, in V₂Si, V at 1.2 Å, V₂Si at 2.3 Å"], "other_endings": ["in the same DFT with V₃Si ending in V, V₂Si at 1.2 Å, V at 2.3 Å, which ranks 0.08 J/m² behind: contact potential −0.10 eV and work of separation 2.14 J/m², with a bare work function of 3.77 eV for V₃Si and V–Pb nearest across (its joined cell's furthest atom, of Pb, moved 2.11 Å; less sure, for a rearranged joined cell)", "another pair of endings ties with the first, in this ranking or in the potential's alone, so its values could have come first"], "bonding": "shortest distance across 2.83 Å (V–Pb, the film's atom first); contacts within 1.17 times their covalent radii and 0.7 Å of both atoms' shortest: V–Pb 28.0 per nm² at 2.83–3.48 Å, Si–Pb 3.6 per nm² at 2.90–3.00 Å", "structure": {"cell_A": [[10.527, 0.0, 0.0], [0.0, 10.527, 0.0], [0.0, 0.0, 35.84]], "symbols": "Pb Pb Pb Pb Pb Pb Pb Pb Pb Pb Pb Pb Pb Pb Pb Pb Pb Pb Pb Pb Pb Pb Pb Pb Pb Pb Pb Pb Pb Pb Pb Pb Pb Pb Pb Pb Pb Pb Pb Pb Pb Pb Pb Pb Pb V V V Si V V V Si V V V Si V V V Si V V V Si V V V Si V V V Si V V V Si V V V Si V V V Si V V V Si V V V Si V V V Si V V V Si V V V Si V V V Si V V V Si V V V Si V V V Si V V V Si V V V Si V V V Si V V V Si V V V Si V V V Si", "substrate_atoms": 45, "positions_from_the_learned_potential_A": [[10.53, 10.52, 6.58], [1.75, 1.75, 8.95], [0.0, 0.0, 11.51], [1.92, 1.86, 13.93], [0.15, 0.75, 16.39], [10.53, 3.51, 6.58], [1.75, 5.26, 8.95], [-0.0, 3.51, 11.51], [1.7, 5.3, 13.91], [1.08, 4.18, 17.12], [10.53, 7.01, 6.58], [1.75, 8.77, 8.95], [-0.0, 7.02, 11.51], [1.65, 8.88, 13.88], [9.9, 8.13, 17.12], [3.51, 10.52, 6.58], [5.26, 1.75, 8.95], [3.51, -0.0, 11.51], [5.38, 1.64, 13.87], [3.53, 0.01, 17.1], [3.51, 3.51, 6.58], [5.26, 5.26, 8.95], [3.51, 3.51, 11.51], [5.31, 5.24, 13.91], [4.19, 3.3, 16.35], [3.51, 7.01, 6.58], [5.26, 8.77, 8.95], [3.51, 7.02, 11.51], [5.1, 8.67, 13.94], [2.88, 7.24, 16.35], [7.02, 10.52, 6.58], [8.77, 1.75, 8.95], [7.02, -0.0, 11.51], [8.83, 1.78, 13.91], [6.89, 9.8, 16.38], [7.02, 3.51, 6.58], [8.77, 5.26, 8.95], [7.02, 3.51, 11.51], [8.77, 5.26, 13.93], [7.71, 2.41, 17.12], [7.02, 7.01, 6.58], [8.77, 8.77, 8.95], [7.02, 7.02, 11.51], [8.72, 8.74, 13.9], [6.02, 6.37, 17.11], [5.65, 6.32, 29.26], [3.03, 6.29, 28.14], [4.05, 4.25, 28.13], [4.59, 8.43, 28.19], [5.65, 6.32, 27.16], [3.53, 7.89, 25.88], [1.45, 6.86, 25.88], [3.54, 5.27, 25.85], [5.65, 6.32, 24.72], [3.01, 6.33, 23.58], [4.07, 4.2, 23.57], [4.59, 8.43, 23.59], [5.64, 6.32, 22.42], [3.54, 7.9, 21.29], [1.46, 6.86, 21.31], [3.54, 5.27, 21.28], [5.64, 6.34, 20.06], [3.03, 6.35, 19.03], [4.05, 4.19, 19.03], [4.63, 8.44, 19.07], [7.75, 2.11, 29.26], [5.14, 2.08, 28.14], [6.15, 0.04, 28.13], [6.7, 4.22, 28.19], [7.75, 2.11, 27.16], [5.63, 3.68, 25.88], [3.56, 2.65, 25.88], [5.64, 1.06, 25.85], [7.75, 2.11, 24.72], [5.11, 2.11, 23.57], [6.18, 10.53, 23.57], [6.7, 4.21, 23.6], [7.74, 2.11, 22.41], [5.62, 3.68, 21.31], [3.54, 2.64, 21.29], [5.63, 1.06, 21.26], [7.74, 2.11, 20.06], [5.08, 2.15, 19.01], [6.2, 0.01, 19.02], [6.67, 4.24, 19.12], [1.43, 4.22, 29.26], [9.35, 4.18, 28.14], [10.36, 2.14, 28.13], [0.38, 6.32, 28.19], [1.44, 4.22, 27.16], [9.84, 5.79, 25.88], [7.77, 4.75, 25.88], [9.85, 3.16, 25.85], [1.44, 4.22, 24.72], [9.33, 4.22, 23.58], [10.39, 2.1, 23.58], [0.38, 6.32, 23.6], [1.44, 4.21, 22.41], [9.84, 5.79, 21.31], [7.77, 4.75, 21.31], [9.85, 3.16, 21.28], [1.44, 4.2, 20.07], [9.3, 4.24, 19.06], [10.35, 2.09, 19.03], [0.4, 6.3, 19.12], [3.54, 0.01, 29.26], [0.93, 10.5, 28.14], [1.94, 8.46, 28.13], [2.49, 2.11, 28.19], [3.54, 0.01, 27.16], [1.42, 1.58, 25.88], [9.87, 0.54, 25.88], [1.43, 9.48, 25.85], [3.54, 0.0, 24.72], [0.91, 0.01, 23.57], [1.97, 8.42, 23.57], [2.49, 2.11, 23.59], [3.54, 0.0, 22.4], [1.41, 1.57, 21.3], [9.87, 0.53, 21.29], [1.44, 9.47, 21.26], [3.54, 0.01, 20.03], [0.88, 10.52, 19.02], [2.0, 8.39, 19.02], [2.44, 2.1, 19.07], [9.86, 8.43, 29.26], [7.24, 8.39, 28.14], [8.26, 6.36, 28.13], [8.8, 0.01, 28.19], [9.86, 8.43, 27.16], [7.74, 10.0, 25.88], [5.66, 8.96, 25.88], [7.75, 7.38, 25.85], [9.86, 8.43, 24.72], [7.22, 8.44, 23.58], [8.28, 6.31, 23.58], [8.8, 0.0, 23.59], [9.86, 8.43, 22.41], [7.73, 10.0, 21.29], [5.67, 8.97, 21.3], [7.75, 7.38, 21.28], [9.87, 8.43, 20.05], [7.25, 8.44, 19.03], [8.3, 6.3, 19.07], [8.8, 0.01, 19.06]], "relaxed_positions_A": [[10.53, 10.52, 6.58], [1.75, 1.75, 8.95], [0.0, 0.0, 11.51], [2.04, 1.86, 14.06], [0.15, 0.76, 16.35], [10.53, 3.51, 6.58], [1.75, 5.26, 8.95], [0.0, 3.51, 11.51], [1.72, 5.25, 13.93], [1.03, 4.21, 17.08], [10.53, 7.01, 6.58], [1.75, 8.77, 8.95], [0.0, 7.02, 11.51], [1.57, 8.91, 13.92], [9.92, 8.08, 17.06], [3.51, 10.52, 6.58], [5.26, 1.75, 8.95], [3.51, 0.0, 11.51], [5.45, 1.61, 13.91], [3.53, 0.0, 17.06], [3.51, 3.51, 6.58], [5.26, 5.26, 8.95], [3.51, 3.51, 11.51], [5.3, 5.28, 13.93], [4.23, 3.31, 16.3], [3.51, 7.01, 6.58], [5.26, 8.77, 8.95], [3.51, 7.02, 11.51], [4.99, 8.67, 14.06], [2.84, 7.22, 16.3], [7.02, 10.52, 6.58], [8.77, 1.75, 8.95], [7.02, 0.0, 11.51], [8.84, 1.77, 13.89], [6.9, 9.77, 16.35], [7.02, 3.51, 6.58], [8.77, 5.26, 8.95], [7.02, 3.51, 11.51], [8.77, 5.26, 13.96], [7.67, 2.45, 17.07], [7.02, 7.01, 6.58], [8.77, 8.77, 8.95], [7.02, 7.02, 11.51], [8.71, 8.75, 13.88], [6.04, 6.32, 17.07], [5.64, 6.32, 29.28], [3.03, 6.28, 28.15], [4.04, 4.25, 28.14], [4.59, 8.43, 28.21], [5.64, 6.32, 27.17], [3.52, 7.89, 25.9], [1.45, 6.86, 25.9], [3.53, 5.27, 25.87], [5.64, 6.32, 24.74], [3.0, 6.34, 23.58], [4.07, 4.2, 23.58], [4.59, 8.43, 23.59], [5.64, 6.32, 22.42], [3.54, 7.9, 21.28], [1.44, 6.86, 21.3], [3.54, 5.27, 21.28], [5.64, 6.33, 20.03], [3.02, 6.33, 18.98], [4.05, 4.2, 18.99], [4.62, 8.43, 19.1], [7.75, 2.11, 29.28], [5.13, 2.07, 28.15], [6.15, 0.04, 28.14], [6.69, 4.22, 28.21], [7.75, 2.11, 27.17], [5.63, 3.68, 25.9], [3.55, 2.65, 25.9], [5.64, 1.06, 25.87], [7.75, 2.11, 24.74], [5.11, 2.12, 23.58], [6.18, 10.52, 23.58], [6.7, 4.22, 23.6], [7.74, 2.11, 22.42], [5.64, 3.68, 21.3], [3.53, 2.64, 21.28], [5.64, 1.06, 21.25], [7.74, 2.11, 20.02], [5.07, 2.14, 18.96], [6.2, 0.01, 18.97], [6.68, 4.23, 19.13], [1.43, 4.22, 29.28], [9.34, 4.18, 28.15], [10.36, 2.14, 28.14], [0.38, 6.32, 28.21], [1.43, 4.22, 27.17], [9.84, 5.79, 25.9], [7.76, 4.75, 25.9], [9.85, 3.16, 25.87], [1.43, 4.21, 24.74], [9.32, 4.23, 23.59], [10.39, 2.09, 23.58], [0.38, 6.32, 23.6], [1.43, 4.21, 22.42], [9.85, 5.78, 21.3], [7.75, 4.75, 21.3], [9.85, 3.16, 21.28], [1.43, 4.2, 20.03], [9.29, 4.22, 19.02], [10.37, 2.1, 18.98], [0.4, 6.3, 19.13], [3.54, 0.01, 29.28], [0.92, 10.5, 28.15], [1.94, 8.46, 28.14], [2.48, 2.11, 28.21], [3.54, 0.0, 27.17], [1.42, 1.58, 25.9], [9.87, 0.54, 25.9], [1.43, 9.48, 25.87], [3.54, 0.0, 24.74], [0.9, 0.02, 23.58], [1.97, 8.41, 23.58], [2.49, 2.11, 23.59], [3.54, 0.0, 22.41], [1.43, 1.57, 21.3], [9.85, 0.53, 21.28], [1.44, 9.47, 21.25], [3.54, 0.0, 20.0], [0.87, 10.52, 18.97], [2.01, 8.4, 18.96], [2.45, 2.1, 19.1], [9.85, 8.43, 29.28], [7.24, 8.39, 28.15], [8.25, 6.35, 28.14], [8.8, 0.0, 28.21], [9.85, 8.43, 27.17], [7.73, 10.0, 25.9], [5.66, 8.96, 25.9], [7.74, 7.37, 25.87], [9.85, 8.42, 24.74], [7.21, 8.44, 23.58], [8.28, 6.31, 23.59], [8.8, 0.0, 23.59], [9.86, 8.43, 22.42], [7.74, 10.0, 21.28], [5.64, 8.96, 21.3], [7.75, 7.38, 21.28], [9.86, 8.43, 20.02], [7.23, 8.44, 18.98], [8.31, 6.31, 19.02], [8.8, 0.0, 19.08]], "largest_force_eV_per_A": 0.034}, "notes_on_the_results": {"warnings": ["The joined cell has rearranged, moving an atom of Pb in Pb by 1.4 Å, and another search could end elsewhere."]}, "run_times": ["structure search with the learned potential PET-MAD and D3 (145 atoms): 266 s on 16 vCPUs (AMD EPYC).", "r²SCAN+rVV10 relaxation of a slab in our DFT code, 5 runs (45 to 145 atoms): 82 to 890 s each on 16 vCPUs (Intel Xeon).", "r²SCAN+rVV10 single point of a slab in our DFT code, 2 runs (145 atoms): 135 to 265 s each on 60 vCPUs (Intel Xeon).", "r²SCAN+rVV10 single point of a slab in our DFT code, 3 runs (45 to 100 atoms): 76 to 301 s each on 16 vCPUs (Intel Xeon)."]}